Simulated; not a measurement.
{"formula": "MgNiRhGe", "space_group": "F-43m", "property": "plasma frequency and Fermi velocity", "method": {"name": "r²SCAN", "program": "The DFT code and BoltzTraP2 26.3.1", "known_error": "In our tests on 28 metals, its plasma frequencies missed the measured ones by 13% in the median and were mostly too high, most of all in the magnets Fe and FeSn, at 1.7 and 2.6 times the measured."}, "notes": ["BoltzTraP2 interpolated the bands from 145 irreducible k-points. The sums over the Fermi surface are at 300 K, without spin–orbit coupling. The plasma frequency is Drude's, unscreened. All electrons are taken to have one mean free path λ, which isn't calculated. Correlations that make electrons heavier are left out."], "values": {"plasma_frequency_eV": 5.61, "rms_fermi_velocity_1e5_m_per_s": 4.65, "resistivity_times_mean_free_path_1e-16_ohm_m2": 8.1}, "structure": {"cell": {"a": 5.972}, "sites": [["Mg", "4a", 0, 0, 0], ["Ni", "4c", 0.25, 0.25, 0.25], ["Rh", "4d", 0.75, 0.75, 0.75], ["Ge", "4b", 0.5, 0.5, 0.5]], "relaxed_in": "r²SCAN", "starting_structure": "a calculated one from the Open Quantum Materials Database"}, "ground_state": {"method": "r²SCAN", "program": "dft", "energy_above_hull_meV_per_atom": 127, "magnetic_order": "none"}, "notes_on_the_results": {"notes": ["On their own k-mesh, these sums have 0.74 states per eV and atom at the Fermi level."]}, "run_times": {"this_property": ["r²SCAN single point with band energies, 3 runs (4 atoms, 9×9×9 k-mesh): from 8 s (bands at 56 k-points) to 22 s (bands at 320 k-points) on 4 vCPUs (Intel Xeon), summing to 41 s.", "BoltzTraP2, band interpolation and Boltzmann transport, 2 runs (4 atoms, 3 bands): 9 s (56 irreducible k-points) and 9 s (145 irreducible k-points) on 4 vCPUs (Intel Xeon).", "Together these used 3.9 vCPU-minutes."]}}